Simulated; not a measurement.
{"formula": "Ba2ScTaO6", "space_group": "Fm-3m", "property": "point defect", "of": {"defect": "Zr on Sc's site"}, "method": {"name": "DD-RSH-CAM supercell at one k-point, with the atoms held where r²SCAN left them after a search in PBEsol, and corrected for its size", "program": "VASP 6.6.1, with our DFT code for the band gap and the permittivities, and pydefect 0.10.1 for the correction", "known_error": "Seventeen donors' levels were 0.19 eV from measured ones on average, but the six deeper than 0.1 eV were 0.4 off and the worst 1.7."}, "notes": ["Charges from +1 to −1 were calculated, in a supercell of 60 atoms whose images lie 10.1 Å apart. There, at one mean-value k-point, away from Γ, VASP relaxed nine defect structures with PBEsol, and then, with r²SCAN, the best at each charge that the defect held. A relaxation stops, often at its first step in the second functional, once it is predicted to gain under 4 meV more in the first or 8 meV in the second, and that gain is counted. One that runs out of steps may have up to 50 meV left. The size correction (after Kumagai and Oba) uses a static permittivity of 38.", "The remaining notes are on the crystal's structure and ground state.", "In a wide-gap oxide of Ti, V, Nb, Ta, Mo or W, the gap in r²SCAN is typically 0 to 15% below the measured edge of absorption, by our tests."], "caution": "Some of these results are doubtful; see the notes after them.", "values": {"stable_charges": null, "transition_levels": null}, "structure": {"cell": {"a": 8.237}, "sites": [["Ba", "8c", 0.25, 0.25, 0.25], ["Sc", "4a", 0, 0, 0], ["Ta", "4b", 0.5, 0.5, 0.5], ["O", "24e", 0.2574, 0, 0]], "relaxed_in": "r²SCAN", "starting_structure": "a calculated one from the Materials Project"}, "ground_state": {"method": "r²SCAN", "program": "our DFT code", "energy_above_hull_meV_per_atom": 0, "magnetic_order": "none"}, "notes_on_the_results": {"notes": ["VASP then ran DD-RSH-CAM on two of the defect's structures and on the perfect cell, with the atoms held. Those are the states that were stable in r²SCAN or might become so, with any other spin that lay lowest in PBEsol but that neither of the two could hold, and the hybrid hasn't tested any other charge. The valence-band top is the perfect cell's highest level, moved by r²SCAN's step from its k-point to the true top, and the gap of 5.8 eV is DD-RSH-CAM's by our DFT code. These values leave out spin–orbit coupling, which narrows the ground state's gap by 0.07 eV. DD-RSH-CAM's share of exact exchange falls from 100% at short range to 22% at long range, which is the inverse of the crystal's electronic permittivity, and is half way between at 0.3 Å. Where a band edge is made of d levels whose shell isn't full, DD-RSH-CAM's gap can be far too wide: by 1 to 3 eV in the monoxides from MnO to NiO (Liu et al., 2020, J. Phys.: Condens. Matter 32, 015502). In our tests it is 0.7 eV too wide in TiO₂, whose shell is empty, and in LiCoO₂, whose cobalt has no moment, it is 6.5 eV where HSE06 gives 4.2.", "Its levels in DD-RSH-CAM aren't settled, since at a charge of 0 a carrier has a wide orbital, which in so small a cell gains up to 0.4 eV too much by exchange with itself.", "Counting from the valence-band top, the study from r²SCAN's energies, in HSE06's gap of 4.7 eV, has (+1/0) shallow, under 0.01 eV from the conduction-band bottom by a hydrogen-like model.", "These further numbers aren't settled. By DD-RSH-CAM's own states, at +1 and 0, (+1/0) lies 0.26 eV below the conduction-band bottom. The energy of so spread an electron depends on the cell. At its one k-point, the perfect crystal's lowest empty level lies 0.31 eV above the conduction-band bottom, and the electron gains up to 0.42 eV by exchange with itself."]}, "run_times": {"this_property": ["Our DFT code, r²SCAN DFPT permittivity and Born charges with their ground state (10 atoms, 4×4×4 k-mesh, further k-points of its own for the field's response): 13 s on 4 vCPUs (AMD EPYC).", "Our DFT code, RPA@r²SCAN dielectric matrix at one q-point with its ground state (10 atoms, 4 k-points, 1,254 empty bands, 150 eV screening cutoff): 7 s on 16 vCPUs (AMD EPYC).", "Our DFT code, DD-RSH-CAM single point (10 atoms, 4×4×4 k-mesh): 21 s on 16 vCPUs (AMD EPYC).", "Our DFT code, HSE06 single point (10 atoms, 4×4×4 k-mesh): 11 s on 16 vCPUs (AMD EPYC).", "Our DFT code, r²SCAN single point with band energies (10 atoms, 5×5×5 k-mesh, bands at 4 k-points): 7 s on 4 vCPUs (AMD EPYC).", "Our DFT code, r²SCAN DFPT Γ-point phonons, permittivity and Born charges with their ground state (10 atoms, 4×4×4 k-mesh, further k-points of its own for the field's response): 33 s on 4 vCPUs (AMD EPYC).", "pydefect, finite-size charge corrections, 11 runs: 2 to 4 s each on 4 vCPUs, summing to 33 s.", "Its runs, timed or not, include those on the perfect crystal, and the semilocal search for the defect's structures."]}}